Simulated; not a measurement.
{"formula": "Nb5Si", "space_group": "Cmmm", "property": "relaxed structure and formation energy", "method": {"name": "r²SCAN", "program": "dft", "known_error": "On alloys and other crystals with few anions or none in our tests, it missed measured formation enthalpies by 0.05 eV per atom and volumes by 1.5% on average. Its competing phases and elements may have used one too. Put on one zero, their energies agreed within 0.13 meV per atom in nine of ten, but about one magnetic run in fifty ended in another state."}, "notes": ["A learned potential took the relaxation's first steps, and DFT finished it. No distortion of lower symmetry was looked for, except any that an order of spins or orbitals brings, so the crystal may be unstable against one.", "The hull is built from a list of measured and predicted phases of these elements, in the same method. Most of those were relaxed by a learned potential and then loosely by DFT, which in a few left the potential's cell as it was.", "In our tests the cohesive energies of 22 transition metals missed by 0.4 eV per atom on average, and a compound carries its elements' errors in proportion.", "The states at the Fermi level are averaged over about 0.1 eV.", "A label such as Nb1 counts that element's sites, in the structure's order.", "The formation energy is relative to bcc Nb and diamond Si.", "Our list of phases has no other structure of this formula, so none was compared."], "values": {"formation_energy_eV_per_atom": -0.213, "energy_above_hull_meV_per_atom": 115, "cohesive_energy_eV_per_atom": 6.35, "band_gap_eV": 0.0, "states_at_fermi_level_per_eV_per_atom": 0.72, "unenhanced_sommerfeld_coefficient_mJ_per_K2_per_mol_of_atoms": 1.7, "density_g_per_cm3": 7.92, "volume_Å3_per_atom": 17.21, "magnetic_order": "none", "dimensions_of_bonding": 3, "is_polar": false, "nearest_neighbours_Å": {"Nb–Nb": 2.77, "Nb–Si": 2.79}, "neighbours": {"Nb1": "10 Nb (4 at 2.77, 4 at 3.11 and 2 at 3.48 Å) and 4 Si at 2.79 Å", "Nb2": "12 Nb at 2.79 to 3.48 Å and 2 Si at 2.82 Å", "Nb3": "12 Nb at 2.77 to 3.48 Å and 2 Si at 3.07 Å", "Si": "12 Nb (4 at 2.79, 4 at 2.82 and 4 at 3.07 Å)"}, "shortest_distances_of_other_pairs_Å": {"Si–Si": 3.48}, "lowest_mixture_of_other_formulas": [{"formula": "Nb", "share_of_atoms": 0.556}, {"formula": "Nb5Si3", "space_group": "I4/mcm", "share_of_atoms": 0.444, "formation_energy_eV_per_atom": -0.738, "structure_is_from": "the Materials Project"}], "energy_above_that_mixture_meV_per_atom": 115}, "structure": {"cell": {"a": 4.37, "b": 13.571, "c": 3.481}, "sites": [["Nb", "2a", 0, 0, 0], ["Nb", "4i", 0, 0.3365, 0], ["Nb", "4j", 0, 0.1586, 0.5], ["Si", "2c", 0.5, 0, 0.5]], "relaxed_in": "r²SCAN", "before_relaxation": {"source": "a calculated one from the Alexandria database", "space_group": "Cmmm", "cell": {"a": 4.408, "b": 13.649, "c": 3.48}, "sites": [["Nb", "2a", 0, 0, 0], ["Nb", "4i", 0, 0.3366, 0], ["Nb", "4j", 0, 0.1597, 0.5], ["Si", "2c", 0.5, 0, 0.5]]}}, "notes_on_the_results": {"notes": ["No lower state came from starting with parallel or opposed spins."]}, "run_times": {"relaxation_and_ground_state": ["The learned potential PET-MAD, first guess at the structure, which DFT may not use (6 atoms): 11 s on 4 vCPUs (AMD EPYC).", "r²SCAN single point, 10 runs: from 7 s (6 atoms, 384 k-points, light settings) to 32 s (12 atoms, 160 k-points, spin-polarised, light settings) on 4 vCPUs (AMD EPYC), summing to 3.0 min.", "r²SCAN single point, 2 runs (12 atoms, spin-polarised, light settings): 11 s (192 k-points) and 14 s (168 k-points) on 16 vCPUs (AMD EPYC).", "r²SCAN relaxation (6 atoms, 384 k-points, 6 steps): 23 s on 4 vCPUs (AMD EPYC).", "r²SCAN relaxation (6 atoms, 864 k-points, 6 steps): 13 s on 16 vCPUs (AMD EPYC).", "r²SCAN single point with band energies (6 atoms, 432 k-points, bands at 358 k-points): 7 s on 16 vCPUs (AMD EPYC).", "Together these used 26 vCPU-minutes."]}}